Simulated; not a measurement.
{"formula": "MnMoN2", "space_group": "P6_3/mmc", "property": "surface energy and band edges", "of": {"face": "(0 0 0 1)", "termination": "half a plane of Mn, with N at 1.40 Å beneath it as cut"}, "method": {"name": "r²SCAN on a slab, with HSE06 for the band edges that are marked so", "program": "dft"}, "notes": ["The cut leaves half of one plane on each side, and a face that ends in a whole plane can have very different values.", "The cut breaks 40.5 Mn–N (2.16 to 2.23 Å) bonds per nm², besides 40.5 Mn–Mo (3.15 to 3.21 Å) and 27.0 Mn–Mn (2.87 to 2.92 Å) contacts, for the two new faces together.", "The slab is bare and stoichiometric. A learned potential (PET-OMat) chose its cut and starting positions, from which r²SCAN relaxed it, with its middle held.", "The remaining notes are on the crystal's structure and ground state.", "r²SCAN can choose the wrong magnetic order, or give one to a crystal that really has none."], "caution": "Some of these results are doubtful; see the notes after them.", "values": {"surface_energy_J_per_m2": null, "ionisation_energy_eV": null, "electron_affinity_eV": null}, "structure": {"cell": {"a": 2.926, "c": 10.763}, "sites": [["Mn", "2a", 0, 0, 0], ["Mo", "2c", "1/3", "2/3", 0.25], ["N", "4f", "1/3", "2/3", 0.6303]], "relaxed_in": "r²SCAN", "starting_structure": "a calculated one from the Materials Cloud three-dimensional crystals database, as copied in the data set Massive Atomic Diversity", "slab": {"atoms": 64, "thickness_A": 21.5, "surface_cell": {"a": 5.07, "b": 5.85, "gamma": 90.0}}}, "ground_state": {"method": "r²SCAN", "program": "dft", "energy_above_hull_meV_per_atom": 0, "magnetic_order": "antiferromagnetic"}, "notes_on_the_results": {"notes": ["Those differ slightly, which adds to the error of any difference between the runs, and can by itself fail a check.", "The slab, or the cell that it's set against, may not have kept the crystal's state of spins and orbitals, since the slab has under a quarter of that cell's gap. So its figures are unreliable, and none is given as a value.", "The remaining notes are on the crystal's structure and ground state.", "A non-collinear magnetic order, of which none was calculated, is likely to be lower.", "In its magnetic order, a distortion shifts atoms by up to 0.06 Å, which is averaged out in the structure that is given.", "Without a U, the gap in r²SCAN of a compound with moments on an open d shell can be several times too narrow."], "on_the_method": {"known_error": "None applies, since it gives no value."}}, "run_times": {"this_property": ["The learned potential PET-OMat, first guess at the structure, which DFT may not use (32 atoms): 9 s on 4 vCPUs (Intel Xeon).", "The learned potential PET-OMat, screening and relaxations of candidate slabs, 6 runs: from 11 s (at most 96 atoms) to 7.1 min (at most 96 atoms, 7 faces) on 16 vCPUs (AMD EPYC), summing to 17 min.", "r²SCAN relaxation in a fixed cell, 9 runs (spin-polarised, cell with vacuum): from 40 s (32 atoms, 20 k-points, 5 steps) to 21 min (160 atoms, 14 k-points, 6 steps) on 16 vCPUs (AMD EPYC), summing to 44 min.", "r²SCAN relaxation in a fixed cell, 3 runs (14 k-points, spin-polarised, cell with vacuum): from 8.7 min (160 atoms, 5 steps) to 44 min (256 atoms, 7 steps) on 32 vCPUs, summing to 68 min.", "r²SCAN single point, 12 runs (spin-polarised): from 16 s (32 atoms, 120 k-points) to 28 min (160 atoms, 30 k-points, cell with vacuum) on 16 vCPUs (AMD EPYC), summing to 75 min.", "r²SCAN single point with band energies, 2 runs (spin-polarised): 14 s (32 atoms, 64 k-points, bands at 1 k-point) and 11 min (128 atoms, 60 k-points, bands at 18 k-points, cell with vacuum) on 16 vCPUs (AMD EPYC).", "r²SCAN single point with band energies (32 atoms, 24 k-points, bands at 1 k-point, spin-polarised): 21 s on 4 vCPUs (AMD EPYC).", "HSE06 single point with band energies (32 atoms, 24 k-points, bands at 5 k-points, spin-polarised): 55 s on 16 vCPUs (AMD EPYC).", "PBEsol+U single point (32 atoms, 8 k-points, spin-polarised): 7 s on 4 vCPUs (AMD EPYC).", "HSE06 single point (32 atoms, 24 k-points, spin-polarised): 3.5 min on 16 vCPUs (AMD EPYC).", "HSE06 single point (96 atoms, 8 k-points, spin-polarised, cell with vacuum): 14 min on 32 vCPUs (AMD EPYC).", "HSE06 single point (32 atoms, 16 k-points, spin-polarised, cell with vacuum): 3.1 min on 16 vCPUs (AMD EPYC).", "r²SCAN single point, out of memory, 2 runs (256 atoms, 30 k-points, spin-polarised, cell with vacuum): 29 to 34 s each on 16 vCPUs (AMD EPYC).", "Together these used 86 vCPU-hours.", "These runs were for 4 cuts of its faces together."]}}